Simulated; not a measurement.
{"formula": "CH4LiO3P", "space_group": "P2_1/c", "property": "lattice thermal conductivity", "of": {"temperature_K": 300}, "method": {"name": "the phonons' Boltzmann equation with three-phonon, four-phonon and isotope scattering, and wave-like tunnelling between branches, on forces from r²SCAN+rVV10", "program": "The DFT code, phono3py 4.13 and FourPhonon 1.3, with our own scripts for the force constants", "known_error": "In our tests near 300 K, some in PBEsol, crystals that were too anharmonic for this method or had imaginary modes came out at 0.3 to 4 times the measured value."}, "notes": ["An element's sites are numbered in the order in which the structure lists them.", "Wavevectors q are in the reciprocal axes of the conventional cell.", "The remaining notes are on the crystal's structure and ground state.", "The gap in r²SCAN+rVV10 is typically 20 to 30% too narrow, by our tests."], "caution": "Some of these results are doubtful; see the notes after them.", "structure": {"cell": {"a": 9.185, "b": 4.577, "c": 9.256, "beta": 96.82}, "sites": [["Li", "4e", 0.0062, 0.0949, 0.1405], ["H", "4e", 0.2244, 0.6734, 0.538], ["H", "4e", 0.3368, 0.1298, 0.7691], ["H", "4e", 0.4085, 0.0107, 0.2973], ["H", "4e", 0.4489, 0.221, 0.9339], ["C", "4e", 0.3648, 0.1995, 0.35], ["P", "4e", 0.2044, 0.0953, 0.429], ["O", "4e", 0.0962, 0.5586, 0.8189], ["O", "4e", 0.1415, 0.1329, 0.9945], ["O", "4e", 0.2595, 0.6219, 0.057]], "relaxed_in": "r²SCAN+rVV10", "starting_structure": "a measured one from the Crystallography Open Database"}, "values": {"conductivity_W_per_m_K": null}, "ground_state": {"method": "r²SCAN+rVV10", "program": "dft", "energy_above_hull_meV_per_atom": 27, "magnetic_order": "none"}, "notes_on_the_results": {"notes": ["The conductivity isn't settled, since the calculation gives its phonons a mean width of 27.5% of their frequencies, counting none as over 100%, which is too wide for the method, whose limit is 8%. That width may be the method's error, since the crystal has stiff bonds, with phonons up to 3125 cm⁻¹, and where such bonds swing, as in a molecular ion, this method can overstate four-phonon scattering. Without four-phonon scattering, whose calculated rates are unsure once they are so high, the mean width would be 2.6%. The fitted force constants give no imaginary phonon.", "Much of the heat would pass by tunnelling between modes, which this method overestimates in a crystal of weakly bound layers, chains or molecules. The solution itself came to 2.10 W/(m K), as a mean over directions. That and the figures below may be far off, and count as no values. In our tests, crystals that were too anharmonic mostly came out at 0.4 to 0.9 times their measured conductivities, but CuI at 4 times. The force constants were fitted to the forces in 70 randomly displaced supercells, with Born charges found by perturbation theory with r²SCAN.", "By direction, the solution came to 1.30 W/(m K) along a, 2.90 along b and 2.02 along c, and its principal values are 1.20, 2.21 and 2.90. The lowest lies 19° from a. The lowest isn't settled, since much of it is tunnelling between modes, which this method overestimates across weakly bound layers or chains.", "The heat capacity is 2.04 MJ/(m³ K). In displacements as large as classical thermal motion's, the cubic forces are 16% of the harmonic ones. The strongest bonds set that figure, which says little of a loosely held atom. Over all the modes, most of which carry little heat, the phonons' widths are on average 27.5% of their frequencies, and would be 2.6% without four-phonon scattering. Four-phonon collisions make 54% of the scattering of those that carry the heat.", "Half of the heat is carried by phonons below 45 cm⁻¹, and nine tenths below 315, in a spectrum that reaches 3125 and whose widest gap runs from 1470 to 3021. Half is carried by free paths of over 3.1 nm, in modes that hold 1.1% of the heat capacity. Half is carried by phonons that are faster than 2.1 km/s, and half by those that live longer than 1.4 ps. These medians follow whichever modes still carry the heat, so more scattering can raise them.", "By frequency, in steps of 50 cm⁻¹ from zero, the shares of the heat are 58, 10, 7, 12, 2, 1, 1, 2 and 2%, with 5% above 450. By branch, counted from the lowest at each wavevector, the first 6 carry 23, 24, 15, 2, 2 and 1%, and the other 114 together 33%.", "These are the 8 modes with the largest shares of the heat on this mesh of 63 wavevectors, each with its number of equivalent wavevectors, its frequency, speed and lifetime, and their joint share: branch 2 at q = (0, 1/7, 1/3), ×4, 41 cm⁻¹, 2.8 km/s, 2.5 ps, 7.3%; branch 1 at q = (0, 1/7, 0), ×2, 23 cm⁻¹, 2.1 km/s, 6.2 ps, 5.0%; branch 3 at q = (1/3, 0, 0), ×2, 44 cm⁻¹, 2.5 km/s, 2.8 ps, 4.3%; branch 1 at q = (1/3, 1/7, 0), ×4, 34 cm⁻¹, 2.1 km/s, 2.5 ps, 4.3%; branch 2 at q = (0, 0, 1/3), ×2, 32 cm⁻¹, 2.3 km/s, 3.3 ps, 4.3%; branch 1 at q = (0, 1/7, 1/3), ×4, 31 cm⁻¹, 1.7 km/s, 3.1 ps, 3.6%; branch 1 at q = (1/3, 0, −1/3), ×2, 35 cm⁻¹, 2.2 km/s, 3.3 ps, 3.5%; branch 3 at q = (0, 1/7, 0), ×2, 47 cm⁻¹, 3.2 km/s, 1.7 ps, 3.2%. The modes nearest Γ also stand for the longer waves that the mesh misses, so their shares, and those of the lowest frequencies, depend on the mesh. The four-phonon rates are sampled at random, so the lifetime and share of a mode that is scattered mostly that way can be far off.", "It would be 32% higher without four-phonon scattering, the same with one isotope of each element, and the same by relaxation times. Tunnelling between modes gives 86% of it, or 1.8 W/(m K), which is left out of the shares of the heat above. Our own correction for the longest sound waves, which phono3py's mesh samples poorly, gives 3% of the conductivity. In grains of 100 nm, whose walls scatter every phonon, it is 2.09 W/(m K), or 100% as much. That includes 1.8 W/(m K) of tunnelling, which was calculated again with the walls' scattering added to the modes' widths. Of the heat in those grains, tunnelling aside, half is carried below 46 cm⁻¹ and nine tenths below 332, and the lowest three branches carry 60%. Tunnelling isn't calculated again for the mean values without four-phonon scattering and with one isotope of each element, but is held at 1.8 W/(m K).", "By the fitted force constants, the lowest optical mode at Γ is 62 cm⁻¹, moving the atoms mostly along a, with 48% of its kinetic energy on O (24% on O3 and 19% on O2), 27% on P and 14% on C; and the lowest mode of the waves that double the cell, at q = (1/2, 0, 0), is 22 cm⁻¹, moving the atoms mostly along b, with 49% of its kinetic energy on O (17% on O2 and 17% on O1) and 31% on P. Under 40 cm⁻¹ the fit can be off by tens of cm⁻¹, and can hide a weak instability. A mode can be low because its atoms are heavy, so these shares needn't show which atom is held most loosely.", "At 300 K its phonons are strongly damped. Heat then also shifts their frequencies, which is left out, and can change the value by a third or more. The widths and the four-phonon share may be too high, and the conductivity too low, since the crystal has stiff bonds, with phonons up to 3125 cm⁻¹, and where such bonds swing, as in a molecular ion, this method can overstate four-phonon scattering. Hydrogen's zero-point motion is large, and its effect on the force constants is left out. In our test, r²SCAN gave LiH 1.5 times its measured conductivity, and NaH 3 times a pressed pellet's.", "In its harmonic spectrum, by frozen waves, a mode at Γ or on the zone's boundary is too soft, beside the calculation's noise, to be sure of its frequency or that it's real."]}, "run_times": {"this_property": ["Drawing of randomly displaced supercells: 6 s on 4 vCPUs (Intel Xeon).", "r²SCAN+rVV10 single point, 74 runs: from 8 s (120 atoms, 3 k-points) to 25 s (200 atoms, 2 k-points) on 16 vCPUs (AMD EPYC), summing to 17 min.", "r²SCAN DFPT permittivity and Born charges with their ground state (40 atoms, 24 k-points, further k-points of its own for the field's response): 16 s on 16 vCPUs (AMD EPYC).", "phono3py and FourPhonon, phonon Boltzmann transport with three-phonon scattering and randomly sampled four-phonon processes, after a fit of force constants to given forces (40 atoms, 63 three-phonon q-points): 12 min on 16 vCPUs (AMD EPYC).", "Together these used 7.9 vCPU-hours."]}}